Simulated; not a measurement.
{"formula": "Ca2CuGe6", "space_group": "Amm2", "property": "plasma frequency and Fermi velocity", "method": {"name": "r²SCAN", "program": "The DFT code and BoltzTraP2 26.3.1", "known_error": "In our tests on 28 metals, its plasma frequencies missed the measured ones by 13% in the median and were mostly too high, most of all in the magnets Fe and FeSn, at 1.7 and 2.6 times the measured."}, "notes": ["BoltzTraP2 interpolated the bands from 1368 irreducible k-points. The sums over the Fermi surface are at 300 K, without spin–orbit coupling. The plasma frequency is Drude's, unscreened. All electrons are taken to have one mean free path λ, which isn't calculated. Correlations that make electrons heavier are left out."], "values": {"plasma_frequency_eV": 5.07, "rms_fermi_velocity_1e5_m_per_s": 7.99, "resistivity_times_mean_free_path_1e-16_ohm_m2": 16.9, "lowest_plasma_frequency_eV": 1.56, "highest_plasma_frequency_eV": 6.29, "resistivity_times_mean_free_path_along_best_axis_1e-16_ohm_m2": 11.0, "resistivity_times_mean_free_path_along_worst_axis_1e-16_ohm_m2": 122}, "structure": {"cell": {"a": 4.122, "b": 3.988, "c": 22.309}, "sites": [["Ca", "2a", 0, 0, 0], ["Ca", "2a", 0, 0, 0.333], ["Cu", "2b", 0.5, 0, 0.5557], ["Ge", "2a", 0, 0, 0.6144], ["Ge", "2a", 0, 0, 0.7253], ["Ge", "2b", 0.5, 0, 0.1156], ["Ge", "2b", 0.5, 0, 0.2264], ["Ge", "2b", 0.5, 0, 0.4494], ["Ge", "2b", 0.5, 0, 0.8836]], "relaxed_in": "r²SCAN", "starting_structure": "a calculated one from the Alexandria database"}, "ground_state": {"method": "r²SCAN", "program": "dft", "energy_above_hull_meV_per_atom": 113, "magnetic_order": "none"}, "notes_on_the_results": {"notes": ["The plasma frequency is 6.29 eV along a, 5.93 along b and 1.56 along c, with a root mean square of 5.07. On their own k-mesh, these sums have 0.31 states per eV and atom at the Fermi level.", "The resistivity times λ is 11.0 × 10⁻¹⁶ Ω m² along a, 12.7 along b and 122 along c, with a harmonic mean of 16.9."]}, "run_times": {"this_property": ["r²SCAN single point with band energies, 7 runs (9 atoms, 240 k-points): from 9 s (bands at 96 k-points) to 47 s (bands at 1,368 k-points) on 16 vCPUs (AMD EPYC), summing to 3.1 min.", "BoltzTraP2, band interpolation and Boltzmann transport, 4 runs (9 atoms, 5 bands): from 7 s (238 irreducible k-points) to 14 s (1,368 irreducible k-points) on 4 vCPUs (Intel Xeon), summing to 39 s.", "Together these used 52 vCPU-minutes."]}}